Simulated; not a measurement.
{"formula": "GdCd4O(BO3)3", "space_group": "Cm", "property": "the gap and the moments in a hybrid functional", "method": {"name": "a hybrid functional, starting from the crystal as relaxed in r²SCAN", "program": "dft", "settings": {"hybrid": "r2SCANh"}, "run_in": "r²SCANh", "as_run": ["The DFT code calculated the crystal as relaxed in r²SCAN, with no atom moved and in its magnetic order, in r²SCANh, which has 10% exact exchange at every range, with the rest of exchange and correlation from r²SCAN."], "in_general": "Bands and any moments are made self-consistent in the hybrid from the ground state's magnetic order, with atoms held and without spin–orbit coupling. The less a crystal screens, the more exact exchange it needs. In our tests against 125 nonmagnetic solids' measured gaps, HSE06 was mostly nearer where PBE0 gave under 5 eV, which averaged 0.5 too wide. PBE0 was nearer above. Beyond 6.5 eV both fell short. The DFT code gives the levels and the moments, and our own scripts find the band edges among them."}, "notes": ["The DFT code calculated the crystal as relaxed in r²SCAN, with no atom moved and in its magnetic order, in r²SCANh, which has 10% exact exchange at every range, with the rest of exchange and correlation from r²SCAN."], "values": {"band_gap_by_r²SCANh_in_eV": 3.48}, "structure": {"cell": {"a": 7.934, "b": 15.711, "c": 3.528, "beta": 100.12}, "sites": [["Gd", "2a", 0.0018, 0, -0.0058], ["Cd", "4b", 0.1435, 0.3874, 0.336], ["Cd", "4b", 0.2677, 0.1842, 0.6394], ["B", "2a", 0.3752, 0, 0.7082], ["B", "4b", 0.4579, 0.3036, 0.091], ["O", "2a", 0.2011, 0, 0.5849], ["O", "2a", 0.8224, 0, 0.4209], ["O", "4b", 0.0968, 0.1435, 0.0736], ["O", "4b", 0.298, 0.3255, 0.8963], ["O", "4b", 0.4614, 0.0764, 0.7691], ["O", "4b", 0.4797, 0.232, 0.3158]], "relaxed_in": "r²SCAN", "starting_structure": "a measured one from the Crystallography Open Database"}, "notes_on_the_results": {"notes": ["Band gap (r²SCANh): 3.48 eV, indirect. The least direct gap is 3.57 eV. That is in the zone of the magnetic cell, which is twice as large as the crystal's primitive cell and folds its bands. r²SCAN's own gap is 2.63 eV, and its least direct gap is 2.72 eV.", "Moments in r²SCANh: Gd 6.86 (6.84 before) μB, with a net moment of 0.00 μB per formula unit."]}, "run_times": {"this_calculation": ["r²SCANh single point with band energies (36 atoms, 3×3×3 k-mesh, bands at 5 k-points, spin-polarised): 83 s on 32 vCPUs (AMD EPYC)."]}}